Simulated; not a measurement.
{"formula": "MgHfN2", "space_group": "I4_1/amd", "property": "point defect", "of": {"defect": "Nb on Hf's site"}, "method": {"name": "DD-RSH-CAM supercell at one k-point, with the atoms held where r²SCAN left them after a search in PBEsol, and corrected for its size", "program": "VASP 6.6.1, with our DFT code for the band gap and the permittivities, and pydefect 0.10.1 for the correction", "known_error": "Seventeen donors' levels were 0.19 eV from measured ones on average, but the six deeper than 0.1 eV were 0.4 off and the worst 1.7."}, "notes": ["Charges from +1 to −1 were calculated, in a supercell of 80 atoms whose images lie 9.9 Å apart. There, at one mean-value k-point, away from Γ, VASP relaxed nine defect structures with PBEsol, and then, with r²SCAN, the best at each charge that the defect held. A relaxation stops, often at its first step in the second functional, once it is predicted to gain under 4 meV more in the first or 8 meV in the second, and that gain is counted. One that runs out of steps may have up to 50 meV left. The size correction (after Kumagai and Oba) uses a static permittivity of 38 to 46 by axis.", "Only the nearest neighbours are listed, so longer bonds may be left out.", "The remaining notes are on the crystal's structure and ground state.", "The gap in r²SCAN is typically 20 to 30% too narrow, by our tests."], "structure": {"origin_choice": 2, "cell": {"a": 4.418, "c": 9.142}, "sites": [["Mg", "4a", 0, 0.75, 0.125], ["Hf", "4b", 0, 0.25, 0.375], ["N", "8e", 0, 0.25, 0.1353]], "relaxed_in": "r²SCAN", "starting_structure": "a calculated one from the Open Quantum Materials Database"}, "values": {"host_band_gap_eV": 2.01, "stable_charges": [1, 0], "further_charges_may_be_stable": true, "transition_levels": [{"charges": "+1/0", "above_valence_band_eV": 2.0, "below_conduction_band_eV": 0.0}]}, "ground_state": {"method": "r²SCAN", "program": "our DFT code", "energy_above_hull_meV_per_atom": 0, "magnetic_order": "none"}, "notes_on_the_results": {"notes": ["VASP then ran DD-RSH-CAM on three of the defect's structures and on the perfect cell, with the atoms held. Those are the states that were stable in r²SCAN or might become so, and the hybrid hasn't tested any other charge. The valence-band top is the perfect cell's highest level, moved by r²SCAN's step from its k-point to the true top, and the gap of 2.0 eV is DD-RSH-CAM's by our DFT code. These values leave out spin–orbit coupling, which narrows the ground state's gap by 0.06 eV. DD-RSH-CAM's share of exact exchange falls from 100% at short range to 13% at long range, which is the inverse of the crystal's electronic permittivity, and is half way between at 0.3 Å. Where a band edge is made of d levels whose shell isn't full, DD-RSH-CAM's gap can be far too wide: by 1 to 3 eV in the monoxides from MnO to NiO (Liu et al., 2020, J. Phys.: Condens. Matter 32, 015502). In our tests it is 0.7 eV too wide in TiO₂, whose shell is empty, and in LiCoO₂, whose cobalt has no moment, it is 6.5 eV where HSE06 gives 4.2.", "As the Fermi level rises through the gap, the defect's charge goes from +1 to 0. (+1/0) lies 2.00 eV above the valence-band top and 0.00 eV below the conduction-band bottom. No negative state was found to be stable in the gap (but no starting structure put a second electron into the first one's distortion).", "Counting from the valence-band top, the study from r²SCAN's energies, in HSE06's gap of 1.8 eV, has (+1/0) at 1.75 eV. That puts (+1/0) 0.03 eV below HSE06's conduction-band bottom. That study's energy at a charge of 0 isn't plain r²SCAN's, whose self-interaction tends to spread a carrier. The trapped electron's energy is taken from its orbital, as calculated in the same structure without that carrier.", "At a charge of +1, it has 6 N at 2.14 to 2.18 Å, where Hf had 6 N at 2.20 Å. At a charge of 0, with one unpaired electron and 70% of the atoms' spin on one Nb, it has 6 N at 2.14 to 2.22 Å, where Hf had 6 N at 2.20 Å.", "Where Nb has a partly filled d or f shell, its levels are less sure, since its structures and spins are r²SCAN's, and a hybrid too can misplace such a shell. At a charge of −1 the extra electrons spread widely from each of the search's usual starting structures that settled in PBEsol, whose conduction band lies too low. So four distorted starting structures were relaxed again at a k-point where that band lies 0.60 eV higher. The lowest structure that kept those electrons localised wasn't the best at that charge back at the usual k-point. A DX centre isn't ruled out."]}, "run_times": {"this_property": ["Our DFT code, r²SCAN DFPT permittivity and Born charges with their ground state (8 atoms, 245 k-points, further k-points of its own for the field's response): 18 s on 16 vCPUs (Intel Xeon).", "Our DFT code, RPA@r²SCAN dielectric matrix at one q-point with its ground state (8 atoms, 9 k-points, 801 empty bands, 150 eV screening cutoff): 7 s on 4 vCPUs (AMD EPYC).", "Our DFT code, DD-RSH-CAM single point (8 atoms, 6×6×6 k-mesh): 25 s on 16 vCPUs (AMD EPYC).", "Our DFT code, r²SCAN single point (8 atoms, 5×5×5 k-mesh): 7 s on 4 vCPUs (AMD EPYC).", "Our DFT code, HSE06 single point (8 atoms, 6×6×6 k-mesh): 21 s on 16 vCPUs (AMD EPYC).", "Our DFT code, r²SCAN single point with band energies (8 atoms, 245 k-points, bands at 4 k-points): 7 s on 4 vCPUs (AMD EPYC).", "Our DFT code, r²SCAN DFPT Γ-point phonons, permittivity and Born charges with their ground state (8 atoms, 245 k-points, further k-points of its own for the field's response): 14 s on 16 vCPUs (AMD EPYC).", "pydefect, finite-size charge corrections, 15 runs: 2 to 4 s each on 4 vCPUs, summing to 36 s.", "Its runs, timed or not, include those on the perfect crystal, and the semilocal search for the defect's structures."]}}